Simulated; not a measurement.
{"title": "Electromigration: the electrons' wind on dissolved Hf as it jumps into a vacancy of W", "method": "Plane-wave PAW DFT, at 570 eV with a Fermi–Dirac smearing of 0.1 eV and no spin–orbit coupling, in a cell of 64 sites at the cold lattice. r²SCAN relaxed this named jump's ends, from shaken starts, and its path, by a nudged elastic band of five images, and searched its start and top for lower electronic states. Other routes through the crystal weren't searched here. On a spline through that band, and with no further relaxation, 9 images (half of them by symmetry) gave self-consistent Hamiltonians on 5×5×5 k-points, which the program projected on s, p and d orbitals on 2×2×2. The highest energy is that of a parabola through the top three. The wind is from our own script, and not from that program. It sets each Hamiltonian into the infinite crystal, solves for the scattered waves at the Fermi level (broadened by 0.06 eV) to all orders, fills them as a current would with one relaxation time for all, and sums their work on the atom and its yielding neighbours. Between images it interpolates the Hamiltonians by a cubic, and takes more points of that wherever the force peaks. PBEsol, RPBE and LAK take the same path, scaled to each one's own volume of the crystal, and start from the same spin state. This is a jump in the bulk, whereas atoms in a thin line mostly move along its boundaries and faces. LAK's energies aren't given.", "our tests": "From cells of 64 sites to ones of 108 or 125, r²SCAN's K changed by 1 to 11% for the own atoms of Al, Cu and Mo, by 9 µΩ·cm (over half of a value near zero) for Rh's, and by 40% for Ni in NiAl. From about 100 sites to twice as many, it changed by 7% for that jump and by 4% for one of Al in CuAl2. Twice as many images changed it by 2% or less for Mn in Cu and Nb in Al3Nb, by 3 and 12 µΩ·cm (17% and nearly all, of values near zero) for Ir in IrAl and Rh in RhSi, and by 6 to 48% for Co in Cu, Rh, Ir, W and Co2Si, whose electronic state seems to switch on the way. A band of 11 images changed it by at most 5% in five crooked jumps, and twice the broadening raised Mo's by 11%. On unrelaxed jumps in PBEsol, a rough second route through the program's own linear response gave the force at the top within about 15% in Cu and Al and 35% in Mo. The single relaxation time is untested, and matters most where electrons and holes nearly cancel.", "lab check": "This method missed its lab check. Against 14 firmly measured effective charges times resistivities, nearly all in noble or simple metals, the main method had the wrong sign in 1 (sodium, whose cold cell distorted), and erred by a factor of 1.7 on average, with a wrong sign counted as tenfold. Against 14 less certain ones it had the wrong sign in 4, and the factor was 3.3. In transition metals its sign was wrong in 3 of 4. Most measurements include the direct force, and laboratories differ severalfold. We found none for Ru, Mo, Rh, Ir, W or a compound.", "host": {"formula": "W", "structure": "bcc", "space group": "Im-3m (229)", "a, b and c in r²SCAN, Å": [3.169, 3.169, 3.169]}, "jump": {"sites": "from the W site to another", "length, Å": 2.74, "in units of a, b and c": [0.5, 0.5, 0.5]}, "result": {"about": "K is the current's work over the whole jump, divided by the jump's length, the charge e and the current density. It's negative where the atom is pushed along the electrons' flow, towards the anode, and K over the metal's resistivity is the wind's part of this jump's effective charge Z*. The field's direct force isn't in it. An element's measured Z* combines all the jumps that carry it through the crystal, and a solute's also has the flow of vacancies around it.", "the wind's coefficient K, in µΩ·cm, for a current along the jump": {"r²SCAN": 46, "PBEsol": 59, "RPBE": 53, "LAK": 37}, "K with the Fermi level 0.05 eV lower and higher, in r²SCAN": [40, 52], "direction": "As calculated, with the current along the jump, the wind pushes it against the electrons' flow in each method, and their range is 45% of their mean. K's real sign may be the opposite, since this method often had the wrong sign against the few, uncertain measurements in transition metals.", "the size of its mean force at 10 MA/cm², in r²SCAN, eV/µm": 0.046, "the highest energy over the start, with no current, eV": {"r²SCAN": 1.28, "PBEsol": 1.21, "RPBE": 1.13}, "rates": {"about": "The common logarithm of (kT/h) exp(−E/kT), per second, for this jump once the vacancy is there, with the highest energy as E. The prefactor is assumed, so it may be a power of ten or two off. In our tests, larger cells changed such barriers by up to 7%, or by up to about 2.5 powers of ten at 105 °C.", "105 °C": {"r²SCAN": -4.2, "PBEsol": -3.2, "RPBE": -2.2}, "400 °C": {"r²SCAN": 3.6, "PBEsol": 4.1, "RPBE": 4.7}}}, "along the path, in r²SCAN": {"the atom's progress along the jump at each image, Å": [0.17, 0.45, 0.75, 1.06, 1.37, 1.68, 2.0, 2.3, 2.58], "energy at each image, eV": [0.0, 0.26, 0.82, 1.19, 1.28, 1.19, 0.82, 0.26, 0.0], "K in each stretch between images, µΩ·cm": [66, -36, 40, 140, 139, 40, -36, 66], "its nearest atoms in r²SCAN, Å": {"at the start": ["3 W at 2.76", "3 W at 2.82", "1 W at 2.94", "3 W at 3.09", "3 W at 3.26"], "at the top": ["4 W at 2.73", "2 W at 2.74"]}, "the whole defect's resistivity, µΩ·cm per at.%": {"by our script, with Ziman's formula, along the jump": {"at the start": 15.4, "at the middle image": 18.4}}}, "series": ["The electrons' wind on dissolved Hf in conductors for wiring", "The electrons' wind on atoms that jump 2.74 Å into a vacancy of W"], "structures, in r²SCAN": {"crystal": {"primitive vectors, Å": [[-1.5845, 1.5845, 1.5845], [1.5845, -1.5845, 1.5845], [1.5845, 1.5845, -1.5845]], "atoms, Å": ["W 0 0 0"], "supercell, in primitive vectors": [[4, 0, 0], [0, 4, 0], [0, 0, 4]]}, "the jump's two sites, Å": [[0.0, 0.0, 0.0], [1.5845, 1.5845, 1.5845]], "the atom and its nearest at the start, from its first site": ["Hf 0.097 0.098 0.098", "W -1.616 1.628 1.627", "W 1.627 1.629 -1.616", "W 1.629 -1.615 1.628", "W -1.589 -1.589 1.605", "W -1.59 1.605 -1.59", "W 1.605 -1.589 -1.589", "W -1.601 -1.6 -1.6", "W -0.002 -0.001 3.18", "W 3.18 -0.002 -0.001", "W -0.005 3.181 -0.004", "W -3.155 0 0.001", "W 0 -3.155 0.001", "W 0 0 -3.156", "W 3.145 3.145 0.022", "W 0.022 3.145 3.145", "W 3.147 0.021 3.147"], "the atom and its nearest at the top, from its first site": ["Hf 0.792 0.792 0.792", "W 1.632 1.634 -1.67", "W 3.254 -0.049 -0.047", "W -1.67 1.633 1.632", "W -0.048 -0.049 3.254", "W 1.634 -1.67 1.634", "W -0.049 3.255 -0.05", "W -0.001 3.129 3.129", "W 1.586 -1.544 -1.544", "W 3.13 3.129 -0.002", "W -1.545 -1.545 1.586", "W -1.546 1.584 -1.546", "W 3.13 0 3.131", "W 1.582 4.713 1.581", "W 0.002 -3.129 0.003", "W -3.13 0.003 0.003", "W 4.714 1.582 1.582", "W 1.582 1.582 4.714", "W 0.003 0.003 -3.13", "W 3.155 3.156 3.154", "W -1.571 -1.572 -1.57"]}, "run_times": ["r²SCAN relaxation of the perfect crystal (1 atoms): 5 s on 8 vCPUs (AMD EPYC).", "r²SCAN relaxations and nudged elastic band in the DFT code (63 atoms): 6,002 s on 16 vCPUs (Intel Xeon 6975P-C).", "r²SCAN single points along a jump, with their models in local orbitals, in the DFT code (63 atoms): 1,137 s on 16 vCPUs (Intel Xeon 6975P-C).", "PBEsol stresses of the perfect crystal, for its volume, in the DFT code (1 atoms): 7 s on 8 vCPUs (AMD EPYC).", "PBEsol single points along a jump, with their models in local orbitals, in the DFT code (63 atoms): 981 s on 16 vCPUs (AMD EPYC 9755).", "RPBE stresses of the perfect crystal, for its volume, in the DFT code (1 atoms): 7 s on 8 vCPUs (AMD EPYC).", "RPBE single points along a jump, with their models in local orbitals, in the DFT code (63 atoms): 968 s on 16 vCPUs (Intel Xeon 6975P-C).", "LAK stresses of the perfect crystal, for its volume, in the DFT code (1 atoms): 7 s on 8 vCPUs (AMD EPYC).", "LAK single points along a jump, with their models in local orbitals, in the DFT code (63 atoms): 1,362 s on 16 vCPUs (Intel Xeon 6975P-C).", "r²SCAN residual resistivity in the DFT code (63 atoms): 162 s on 16 vCPUs (Intel Xeon 6975P-C)."]}